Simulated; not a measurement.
{"formula": "ScCoNiSi2", "space_group": "I-4m2", "property": "electric field gradients and quadrupole couplings", "method": {"name": "r²SCAN", "program": "our DFT code", "known_error": "In our tests on 74 crystals, none a known magnet or with a U, 83 quadrupole couplings lay typically 10% from the measured ones, but small ones can be far off, and in four salts with nearly degenerate d orbitals Fe's Mössbauer splittings were mostly 1.6 to 3 times too large."}, "notes": ["The gradients are for atoms at rest. Vzz is the tensor's principal value of largest size. A coupling is the size of eQVzz/h, for the isotope's tabulated quadrupole moment Q (Stone, IAEA, INDC(NDS)-0833, 2021).", "The gradient at Ni is less sure than the known error says. In our repeats of gradients over 0.3 × 10²¹ V/m² that passed our other checks, our DFT code's and VASP's sizes differed by over a quarter at 17 of 48 sites of Ni and 12 of 44 of Ir, against 4% of all others.", "The gradients are those of the magnetic state, whose order, uneven filling of the orbitals or slight distortion can give a site a gradient or an asymmetry that the structure's symmetry forbids. Where it makes a site's atoms differ, the largest is given. An NQR line leaves out the hyperfine field of that order, which would split it.", "The remaining notes are on the crystal's structure and ground state.", "r²SCAN puts the magnetic metals Cr, Fe and Co too low in energy beside many of their compounds, so one that has been made can seem unstable, most of all where that element is among its competing phases.", "r²SCAN can give a metal moments that are too large, or that the real one lacks, and can choose the wrong order."], "caution": "Some of these results are doubtful; see the notes after them.", "values": {"sites": {"Sc": {"Vzz_1e21_V_per_m2": -0.41, "asymmetry": 0.0, "Vzz_axis": "along c", "isotope": "45Sc", "quadrupole_coupling_size_MHz": 2.16, "highest_NQR_line_MHz": 0.463}, "Co": {"Vzz_1e21_V_per_m2": -1.58, "asymmetry": 0.0, "isotope": "59Co", "quadrupole_coupling_size_MHz": 16.0, "highest_NQR_line_MHz": 3.43}, "Ni": {"Vzz_1e21_V_per_m2": -0.75, "asymmetry": 0.0, "isotope": "61Ni", "quadrupole_coupling_size_MHz": 2.93, "highest_NQR_line_MHz": 1.47}, "Si": {"Vzz_1e21_V_per_m2": 1.08, "asymmetry": 0.56}}}, "structure": {"cell": {"a": 3.791, "c": 9.511}, "sites": [["Sc", "2a", 0, 0, 0], ["Co", "2c", 0, 0.5, 0.25], ["Ni", "2d", 0, 0.5, 0.75], ["Si", "4e", 0, 0, 0.3767]], "relaxed_in": "r²SCAN", "starting_structure": "a calculated one from the Alexandria database"}, "ground_state": {"method": "r²SCAN", "program": "our DFT code", "energy_above_hull_meV_per_atom": 1, "magnetic_order": "ferromagnetic"}, "notes_on_the_results": {"notes": ["At Co, Ni and Si, a coarser mesh of k-points may change the gradient by up to a quarter, or by 0.04 × 10²¹ V/m² where it is small."]}, "run_times": {"this_property": ["Our DFT code, r²SCAN single point with electric field gradients (5 atoms, 5,400 k-points, spin-polarised): 48 s on 16 vCPUs (AMD EPYC).", "Our DFT code, r²SCAN single point with electric field gradients (5 atoms, 3,087 k-points, spin-polarised): 2.0 min on 4 vCPUs (AMD EPYC).", "Together these used 21 vCPU-minutes."]}}